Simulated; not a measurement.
{"formula": "CaAl2Si2O8", "space_group": "P-1", "property": "refractive index and optical absorption", "method": {"name": "r²SCAN by independent particles, moved to HSE06's gap, without excitons, local fields, phonons or spin–orbit coupling", "program": "dft", "known_error": "In our tests on 54 crystals with direct gaps over 1.2 eV, it missed the refractive index measured below the gap by 3% on average, while Abbe numbers were about a quarter too high, and absorption near the edge was often only half the measured."}, "notes": ["The onsets share the error of HSE06's gap. In our tests on 19 crystals other than halides to which it gave over 6 eV, HSE06 missed the measured gap, mostly an edge of absorption, by 0.65 eV on average, and was usually too narrow.", "The remaining notes are on the crystal's structure and ground state.", "A crystal with this formula and space group has been made, but this one began from another, predicted structure, and needn't have the same arrangement of atoms.", "The gap in r²SCAN is typically 20 to 30% too narrow, by our tests."], "values": {"refractive_index_at_long_wavelengths": 1.56, "electronic_permittivity": 2.43, "refractive_index_at_589_nm": 1.57, "refractive_index_at_589_nm_by_polarisation": {"at 36° from c": 1.56, "at 27° from b": 1.58, "at 54° from c": 1.58}, "birefringence_at_long_wavelengths": 0.021, "birefringence_at_589_nm": 0.021, "abbe_number": 74, "onset_of_direct_absorption_at_1_per_μm_eV": 7.36, "onset_above_band_gap_eV": 0.71, "onset_of_direct_absorption_at_10_per_μm_eV": 8.26, "direct_absorption_at_589_nm_per_μm": 0, "efficiency_of_an_ideal_solar_cell_0.5_μm_thick_by_direct_absorption_percent": 0.0}, "measured": ["Measured on CaAl2Si2O8 (anorthite, P-1): refractive index 1.585 (average index).", "Measured on CaAl2Si2O8 (anorthite, P-1): refractive index 1.583 (at 589 nm, average over directions).", "Measured on CaAl2Si2O8 (anorthite, P-1): refractive index 1.585 (at 589 nm, average over directions).", "Measured on CaAl2Si2O8 (anorthite, P-1): size of the birefringence 0.013 (at 589 nm, approximate value)."], "structure": {"cell": {"a": 7.081, "b": 7.599, "c": 7.709, "alpha": 113.82, "beta": 108.28, "gamma": 99.07}, "sites": [["Ca", "2i", 0.1025, 0.253, 0.3264], ["Al", "2i", 0.2104, 0.846, 0.1696], ["Al", "2i", 0.313, 0.581, 0.8048], ["Si", "2i", 0.2346, 0.1789, 0.8017], ["Si", "2i", 0.371, 0.7998, 0.5603], ["O", "2i", 0.0234, 0.1032, 0.8297], ["O", "2i", 0.1594, 0.7087, 0.9085], ["O", "2i", 0.2055, 0.3121, 0.6802], ["O", "2i", 0.2576, 0.9624, 0.6595], ["O", "2i", 0.2759, 0.5975, 0.5733], ["O", "2i", 0.3099, 0.7372, 0.3204], ["O", "2i", 0.3756, 0.1048, 0.3003], ["O", "2i", 0.4274, 0.3123, 0.0242]], "relaxed_in": "r²SCAN", "starting_structure": "a calculated one from the Alexandria database"}, "ground_state": {"method": "r²SCAN", "program": "dft", "energy_above_hull_meV_per_atom": 19, "magnetic_order": "none"}, "notes_on_the_results": {"notes": ["Every transition is moved up by 1.12 eV, which makes the least direct gap 6.74 eV, as in HSE06. The band gap in HSE06 is 6.64 eV, and without phonons nothing is absorbed between the two.", "The transition across r²SCAN's least direct gap, at Γ, is weak: its Kane energy 2|p|²/m is 0.09 eV, as a mean over polarisations. That is summed over the 2 transitions within about 0.03 eV of the lowest. The first transition at that point whose mean Kane energy is 1 eV or more lies 1.02 eV higher.", "Direct absorption that is under 1 per μm, but can still matter in a thick piece, begins at the least direct gap of 6.74 eV.", "Some polarisation reaches 1 per μm at 7.20 eV, and at 7.77 eV all of them do, a spread of 0.57 eV. The first polarisation lies at 38° from c and the last at 40° from c, 77° apart.", "Up to 14 eV, the mean ε₂, smoothed by 0.1 eV, has a peak of 2.7 at 11.7 eV.", "The remaining notes are on the crystal's structure and ground state.", "Another structure of this formula, one from the Materials Project in space group P-3c1, lies 19 meV per atom below the crystal."]}, "run_times": {"this_property": ["HSE06 single point with band energies (26 atoms, 3×3×3 k-mesh, bands at 8 k-points): 23 s on 16 vCPUs (AMD EPYC).", "r²SCAN single point with independent-particle optics (26 atoms, 4×4×4 k-mesh, 162 bands, k·p interpolation between the k-points): 41 s on 16 vCPUs (AMD EPYC).", "r²SCAN single point with independent-particle optics (26 atoms, 4×4×4 k-mesh, 1 k-point for the optics, 62 empty bands): 16 s on 16 vCPUs (AMD EPYC).", "Together these used 21 vCPU-minutes."]}}